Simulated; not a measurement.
{"formula": "FeNiRh2Pt", "space_group": "P2_1/m", "property": "orbital make-up of the electronic states", "method": {"name": "r²SCAN, with Löwdin's projections of the states", "program": "our DFT code", "known_error": "In our tests on 61 crystals, our DFT code and VASP agreed within 0.05 eV on a centre and 1 point on a share nine times in ten, but another choice of orbitals often changes a share by 10 to 60% of itself, and typically moves a centre by 0.1 eV, or by 0.3 for an early metal's d and 0.7 for a metal's p."}, "notes": ["Our DFT code projects the states on free atoms' orbitals, made orthogonal by Löwdin's method, and our own script averages over energy, so counts and shares are approximate.", "A shell's centre is the mean energy of the middle 80% of its filled states, over all its element's atoms, and its marks are the means around their 10% and 90% points. Its count includes its share of the bonds, so a formally empty shell has one too.", "Energies are from the Fermi level, and states are counted down to −12 eV. A shell may have gaps between its marks, so its centre is a mean and needn't be a level. Weight in a distant band can pull a mark far out, and the centre too.", "Densities of states are of both spins, and are converged to about 5%, except beside narrow peaks and in dips. Those at the Fermi level are averaged over about 0.1 eV, so beside a steep edge they take in its tail.", "The rest of the states lies in shells that aren't named, such as most elements' outer s, or in no orbital, as between the atoms. Most metals' empty p shells aren't projected on, so their neighbours' counts and shares take in part of that weight.", "These states are calculated without spin–orbit coupling, which would split Pt 5d.", "The remaining notes are on the crystal's structure and ground state.", "r²SCAN puts the magnetic metals Cr, Fe and Co too low in energy beside many of their compounds, so one that has been made can seem unstable, most of all where that element is among its competing phases.", "r²SCAN can give a metal moments that are too large, or that the real one lacks, and can choose the wrong order."], "structure": {"cell": {"a": 5.872, "b": 3.79, "c": 5.983, "beta": 89.39}, "sites": [["Fe", "2e", 0.1574, 0.25, 0.0546], ["Ni", "2e", 0.9477, 0.25, 0.6582], ["Rh", "2e", 0.5552, 0.25, 0.8514], ["Rh", "2e", 0.7729, 0.25, 0.2348], ["Pt", "2e", 0.3347, 0.25, 0.452]], "relaxed_in": "r²SCAN", "starting_structure": "a calculated one from the Alexandria database"}, "values": {"filled_shells": {"Fe 3d": {"electrons_per_atom": 6.5, "centre_eV": -3.64, "lower_mark_eV": -5.5, "upper_mark_eV": -1.2}, "Ni 3d": {"electrons_per_atom": 8.7, "centre_eV": -2.15, "lower_mark_eV": -4.2, "upper_mark_eV": -0.7}, "Rh 4d": {"electrons_per_atom": 8.3, "centre_eV": -2.84, "lower_mark_eV": -5.4, "upper_mark_eV": -0.6}, "Pt 5d": {"electrons_per_atom": 9.0, "centre_eV": -3.65, "lower_mark_eV": -5.8, "upper_mark_eV": -0.9}}, "states_at_the_fermi_level_per_eV_per_atom": 0.7, "mean_states_per_eV_per_atom_in_ranges_from_the_fermi_level": {"−1.5 to 0 eV": 1.36, "−0.3 to 0 eV": 0.88, "0 to 0.3 eV": 0.76, "0 to 1.5 eV": 0.89}, "shares_at_the_fermi_level_percent": {"Rh 4d": 43, "Ni 3d": 18, "Pt 5d": 15, "Fe 3d": 10, "the rest": 13}, "states_at_the_fermi_level_per_eV_per_atom_of_its_element": {"Fe 3d": 0.36, "Ni 3d": 0.64, "Rh 4d": 0.75, "Pt 5d": 0.54}}, "ground_state": {"method": "r²SCAN", "program": "our DFT code", "energy_above_hull_meV_per_atom": 66, "magnetic_order": "antiferromagnetic"}, "notes_on_the_results": {"notes": ["Within 1.5 eV of the Fermi level the density of states, per eV and atom and averaged over about 0.1 eV, is highest (1.75) at the lower end of that range. Within 1.5 eV of the Fermi level it is lowest (0.68) at +0.40 eV."]}, "run_times": {"this_property": ["Our DFT code, r²SCAN single point with density of states (20 atoms, 162 k-points, 1,122-point k-mesh for the density of states, spin-polarised): 7.1 min on 16 vCPUs (Intel Xeon)."]}}